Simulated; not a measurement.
{"formula": "SrSc4Pd5", "space_group": "P4/mmm", "property": "electric field gradients and quadrupole couplings", "method": {"name": "r²SCAN", "program": "our DFT code", "known_error": "In our tests on 74 crystals, 83 quadrupole couplings of various elements lay typically 10% from the measured ones, and within 25% four times in five, though small ones can be far off."}, "notes": ["The gradients are for atoms at rest. Vzz is the tensor's principal value of largest size. A coupling is the size of eQVzz/h, for the isotope's tabulated quadrupole moment Q (Stone, IAEA, INDC(NDS)-0833, 2021). A site's number counts its element's sites in the structure's order."], "caution": "Some of these results are doubtful; see the notes after them.", "values": {"sites": {"Sr": {"Vzz_1e21_V_per_m2": -9.85, "asymmetry": 0.0, "isotope": "87Sr", "quadrupole_coupling_size_MHz": 72.6, "highest_NQR_line_MHz": 12.1}, "Sc1": {"Vzz_1e21_V_per_m2": 0.97, "asymmetry": 0.0, "Vzz_axis": "along c", "isotope": "45Sc", "quadrupole_coupling_size_MHz": 5.14, "highest_NQR_line_MHz": 1.1}, "Sc2": {"Vzz_1e21_V_per_m2": 1.03, "asymmetry": 0.0, "Vzz_axis": "along c", "isotope": "45Sc", "quadrupole_coupling_size_MHz": 5.47, "highest_NQR_line_MHz": 1.17}, "Pd1": {"Vzz_1e21_V_per_m2": -1.9, "asymmetry": 0.0, "isotope": "105Pd", "quadrupole_coupling_size_MHz": 30.3, "highest_NQR_line_MHz": 9.09}, "Pd2": {"Vzz_1e21_V_per_m2": -4.13, "asymmetry": 0.0, "isotope": "105Pd", "quadrupole_coupling_size_MHz": 65.8, "highest_NQR_line_MHz": 19.8}, "Pd3": {"Vzz_1e21_V_per_m2": -2.35, "asymmetry": 0.0, "isotope": "105Pd", "quadrupole_coupling_size_MHz": 37.5, "highest_NQR_line_MHz": 11.2}}}, "structure": {"cell": {"a": 3.349, "c": 17.116}, "sites": [["Sr", "1a", 0, 0, 0], ["Sc", "2g", 0, 0, 0.2156], ["Sc", "2g", 0, 0, 0.4059], ["Pd", "1d", 0.5, 0.5, 0.5], ["Pd", "2h", 0.5, 0.5, 0.1345], ["Pd", "2h", 0.5, 0.5, 0.3155]], "relaxed_in": "r²SCAN", "starting_structure": "a calculated one from the Alexandria database"}, "ground_state": {"method": "r²SCAN", "program": "our DFT code", "energy_above_hull_meV_per_atom": 10, "magnetic_order": "none"}, "notes_on_the_results": {"notes": ["The gradient at Pd1, Pd2 and Pd3 is what is left of large parts that cancel. In our repeats of gradients over 0.3 × 10²¹ V/m² that passed our other checks, our DFT code's and VASP's sizes differed by over a quarter at 3 of 36 sites of Pd and 12 of 55 of Pt.", "At Sr, Pd1, Pd2 and Pd3, a coarser mesh of k-points may change the gradient by up to a quarter, or by 0.04 × 10²¹ V/m² where it is small."]}, "run_times": {"this_property": ["Our DFT code, r²SCAN single point with electric field gradients (10 atoms, 2,028 k-points): 19 s on 16 vCPUs (AMD EPYC).", "Our DFT code, r²SCAN single point with electric field gradients (10 atoms, 968 k-points): 40 s on 4 vCPUs (AMD EPYC).", "Together these used 7.7 vCPU-minutes."]}}